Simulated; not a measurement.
{"formula": "CdS", "space_group": "R3m", "property": "band gap", "method": {"name": "HSE06, without phonons or spin–orbit coupling, but for the values that name the coupling", "program": "dft", "known_error": "In our tests on 150 semiconductors to which it gave 1 to 4 eV, HSE06 missed the measured gap by 0.3 eV on average, and was up to about 1 eV too narrow in ionic ones."}, "structure": {"cell": {"a": 4.139, "c": 60.745}, "sites": [["Cd", "3a", 0, 0, 0], ["Cd", "3a", 0, 0, 0.1111], ["Cd", "3a", 0, 0, 0.2222], ["Cd", "3a", 0, 0, 0.3889], ["Cd", "3a", 0, 0, 0.6111], ["Cd", "3a", 0, 0, 0.8334], ["S", "3a", 0, 0, 0.0417], ["S", "3a", 0, 0, 0.1528], ["S", "3a", 0, 0, 0.2639], ["S", "3a", 0, 0, 0.4307], ["S", "3a", 0, 0, 0.6528], ["S", "3a", 0, 0, 0.8751]], "relaxed_in": "r²SCAN+rVV10", "starting_structure": "a calculated one from the Alexandria database"}, "values": {"band_gap_eV": 2.17, "gap_type": "direct", "valence_top_at": "Γ", "conduction_bottom_at": "Γ", "least_direct_gap_eV": 2.17, "band_gap_with_spin_orbit_eV": 2.16}, "measured": ["Measured on CdS (greenockite, P63mc): band gap 2.4 eV.", "Measured on CdS (wurtzite, P63mc): band gap 2.42 eV (at Γ).", "Measured on CdS (P63mc): band gap 2.4 eV (bulk).", "Measured on CdS (P63mc): band gap 2.42 eV (bulk).", "Measured on CdS (phase not stated): band gap 2.4 eV (bulk crystal)."], "ground_state": {"method": "r²SCAN+rVV10", "program": "dft", "energy_above_hull_meV_per_atom": 0, "band_gap_eV": 1.54, "magnetic_order": "none"}, "notes_on_the_results": {"notes": ["The gap with spin–orbit coupling is HSE06's, less the 0.01 eV that the coupling takes from the gap in r²SCAN on this structure."]}, "run_times": {"this_property": ["HSE06 single point with band energies (12 atoms, 49 k-points, bands at 1 k-point): 51 s on 16 vCPUs (AMD EPYC).", "r²SCAN single point, 2 runs (12 atoms): 11 s (49 k-points) and 24 s (169 k-points) on 4 vCPUs (AMD EPYC).", "r²SCAN single point with band energies, 2 runs (12 atoms, 49 k-points): 13 s (bands at 3 k-points) and 22 s (bands at 28 k-points) on 4 vCPUs (AMD EPYC).", "r²SCAN+SOC single point with band energies (12 atoms, 49 k-points, with a search for the band edges over many further k-points): 29 s on 16 vCPUs (AMD EPYC).", "Together these used 26 vCPU-minutes.", "Of these, the runs added for a study of the band edges with spin–orbit coupling (methods run: r²SCAN, r²SCAN+SOC) used 12 vCPU-minutes.", "A calculation may also rest on runs that weren't added for it."]}}